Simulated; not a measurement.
{"series": "Core levels of the products of the adsorption of the methylchlorosilanes on bare α-Al₂O₃(0001)", "what_changes": "the number of Cl", "about": "These values are gathered from the members' own records, and the series may have further members that aren't given here. A pair of members is compared in the methods that have both. The methods disagree on it if two put it in opposite orders, each by more than any stated margin, and it's otherwise too close to tell if one is within that margin. Signs are counted likewise. A percentage is null where the mean size is within the margin. Agreement between methods doesn't show that they're right.", "quantities": [{"quantity": "Si 2p3/2 binding energy from the clean face's vacuum level, in eV", "methods_and_checks": ["Plane-wave PAW DFT in VASP 6.6.1, as the difference of total energies with and without a core hole, corrected on a surface for the hole's periodic images. Each functional takes the same structure, which r²SCAN+rVV10 in our DFT code relaxed, mostly from a learned potential's proposal. Each element's binding energies are tied to one measured line, so the functionals' agreement on their size shows little, and it's their changes between members that test them. The runs have a frozen core, and on our test molecules r²SCAN's 2p shifts of Al, Si, P and S were on average 6 to 7% larger than all-electron PySCF's, by up to 0.6 eV, and some metals' were off by as large a share or more. A small shift whose initial- and final-state parts nearly cancel can be off by a larger one. A member with unlike atoms of an element gives the sort that its note names. Unless the quantity names an element, that atom can be of another element from one member to the next, as the one that binds comes first. Outside metals each face has its own zero, its vacuum level, so a change of binding energy between faces includes that of their potentials, and spectra wouldn't show it as it stands. Members can differ in their site and coverage, and their own records have the known errors."], "members": [{"member": "SiMe2Cl2", "note": "2p3/2 of Si in C2H6ClSi, bonded to 2 C and Cl, and to O of the surface; its sort is unchecked against measurements", "r²SCAN": 106.85, "HSE06": 106.86, "PBEsol": 106.77}, {"member": "SiMeCl3", "note": "2p3/2 of Si in CH3Cl2Si, bonded to C and 2 Cl, and to O of the surface; its sort is unchecked against measurements", "r²SCAN": 108.05, "HSE06": 108.1, "PBEsol": 107.9}, {"member": "SiCl4", "note": "2p3/2 of Si in Cl3Si, bonded to 3 Cl, and to O of the surface; its sort is unchecked against measurements", "r²SCAN": 108.91, "HSE06": 108.97, "PBEsol": 108.69}], "agreement": {"margin": 0.1, "all methods": {"on_each_member's_sign": {"agree": 3, "disagree": 0}, "on_each_pair's_order": {"agree": 3, "disagree": 0}}, "HSE06 against r²SCAN": {"on_each_member's_sign": {"agree": 3, "disagree": 0}, "on_each_pair's_order": {"agree": 3, "disagree": 0}, "mean_difference": 0.04, "mean_absolute_difference_as_percent_of_the_mean_size": 0.0, "mean_absolute_difference_in_changes_between_members_as_percent_of_their_mean_size": 2.4}, "PBEsol against r²SCAN": {"on_each_member's_sign": {"agree": 3, "disagree": 0}, "on_each_pair's_order": {"agree": 3, "disagree": 0}, "mean_difference": -0.15, "mean_absolute_difference_as_percent_of_the_mean_size": 0.1, "mean_absolute_difference_in_changes_between_members_as_percent_of_their_mean_size": 6.8}}}, {"quantity": "shift of the named atom's line from the free molecule's, in eV", "methods_and_checks": ["Plane-wave PAW DFT in VASP 6.6.1, as the difference of total energies with and without a core hole, corrected on a surface for the hole's periodic images. Each functional takes the same structure, which r²SCAN+rVV10 in our DFT code relaxed, mostly from a learned potential's proposal. Each element's binding energies are tied to one measured line, so the functionals' agreement on their size shows little, and it's their changes between members that test them. The runs have a frozen core, and on our test molecules r²SCAN's 2p shifts of Al, Si, P and S were on average 6 to 7% larger than all-electron PySCF's, by up to 0.6 eV, and some metals' were off by as large a share or more. A small shift whose initial- and final-state parts nearly cancel can be off by a larger one. A member with unlike atoms of an element gives the sort that its note names. Unless the quantity names an element, that atom can be of another element from one member to the next, as the one that binds comes first. Outside metals each face has its own zero, its vacuum level, so a change of binding energy between faces includes that of their potentials, and spectra wouldn't show it as it stands. Members can differ in their site and coverage, and their own records have the known errors."], "members": [{"member": "SiMe2Cl2", "note": "2p3/2 of Si in C2H6ClSi, bonded to 2 C and Cl, and to O of the surface; counted from free SiMe2Cl2's Si bonded to 2 C and 2 Cl; its sort is unchecked against measurements", "r²SCAN": -1.21, "HSE06": -1.25, "PBEsol": -1.21}, {"member": "SiMeCl3", "note": "2p3/2 of Si in CH3Cl2Si, bonded to C and 2 Cl, and to O of the surface; counted from free SiMeCl3's Si bonded to C and 3 Cl; its sort is unchecked against measurements", "r²SCAN": -1.1, "HSE06": -1.12, "PBEsol": -1.11}, {"member": "SiCl4", "note": "2p3/2 of Si in Cl3Si, bonded to 3 Cl, and to O of the surface; counted from free SiCl4's Si bonded to 4 Cl; its sort is unchecked against measurements", "r²SCAN": -1.29, "HSE06": -1.31, "PBEsol": -1.3}], "agreement": {"margin": 0.1, "all methods": {"on_each_member's_sign": {"agree": 3, "disagree": 0}, "on_each_pair's_order": {"agree": 1, "disagree": 0, "too_close_to_tell": 2}}, "HSE06 against r²SCAN": {"on_each_member's_sign": {"agree": 3, "disagree": 0}, "on_each_pair's_order": {"agree": 2, "disagree": 0, "too_close_to_tell": 1}, "mean_difference": -0.0267, "mean_absolute_difference_as_percent_of_the_mean_size": 2.2, "mean_absolute_difference_in_changes_between_members_as_percent_of_their_mean_size": 10.5}, "PBEsol against r²SCAN": {"on_each_member's_sign": {"agree": 3, "disagree": 0}, "on_each_pair's_order": {"agree": 1, "disagree": 0, "too_close_to_tell": 2}, "mean_difference": -0.00667, "mean_absolute_difference_as_percent_of_the_mean_size": 0.6, "mean_absolute_difference_in_changes_between_members_as_percent_of_their_mean_size": 5.3}}}, {"quantity": "Cl 2p3/2 binding energy from the clean face's vacuum level, in eV", "methods_and_checks": ["Plane-wave PAW DFT in VASP 6.6.1, as the difference of total energies with and without a core hole, corrected on a surface for the hole's periodic images. Each functional takes the same structure, which r²SCAN+rVV10 in our DFT code relaxed, mostly from a learned potential's proposal. Each element's binding energies are tied to one measured line, so the functionals' agreement on their size shows little, and it's their changes between members that test them. The runs have a frozen core, and on our test molecules r²SCAN's 2p shifts of Al, Si, P and S were on average 6 to 7% larger than all-electron PySCF's, by up to 0.6 eV, and some metals' were off by as large a share or more. A small shift whose initial- and final-state parts nearly cancel can be off by a larger one. A member with unlike atoms of an element gives the sort that its note names. Unless the quantity names an element, that atom can be of another element from one member to the next, as the one that binds comes first. Outside metals each face has its own zero, its vacuum level, so a change of binding energy between faces includes that of their potentials, and spectra wouldn't show it as it stands. Members can differ in their site and coverage, and their own records have the known errors."], "members": [{"member": "SiMe2Cl2", "note": "2p3/2 of Cl, bonded to Al of the surface; its sort is unchecked against measurements", "r²SCAN": 203.04, "HSE06": 203.0, "PBEsol": 203.12}, {"member": "SiMeCl3", "note": "2p3/2 of Cl in CH3Cl2Si, bonded to Si, and to Al of the surface; its sort is unchecked against measurements", "r²SCAN": 205.61, "HSE06": 205.59, "PBEsol": 205.58}, {"member": "SiCl4", "note": "2p3/2 of Cl in Cl3Si, bonded to Si, and to Al of the surface; its sort is unchecked against measurements", "r²SCAN": 205.86, "HSE06": 205.85, "PBEsol": 205.82}], "agreement": {"margin": 0.1, "all methods": {"on_each_member's_sign": {"agree": 3, "disagree": 0}, "on_each_pair's_order": {"agree": 3, "disagree": 0}}, "HSE06 against r²SCAN": {"on_each_member's_sign": {"agree": 3, "disagree": 0}, "on_each_pair's_order": {"agree": 3, "disagree": 0}, "mean_difference": -0.0233, "mean_absolute_difference_as_percent_of_the_mean_size": 0.0, "mean_absolute_difference_in_changes_between_members_as_percent_of_their_mean_size": 1.1}, "PBEsol against r²SCAN": {"on_each_member's_sign": {"agree": 3, "disagree": 0}, "on_each_pair's_order": {"agree": 3, "disagree": 0}, "mean_difference": 0.00333, "mean_absolute_difference_as_percent_of_the_mean_size": 0.0, "mean_absolute_difference_in_changes_between_members_as_percent_of_their_mean_size": 4.3}}}, {"quantity": "C 1s binding energy from the clean face's vacuum level, in eV", "methods_and_checks": ["Plane-wave PAW DFT in VASP 6.6.1, as the difference of total energies with and without a core hole, corrected on a surface for the hole's periodic images. Each functional takes the same structure, which r²SCAN+rVV10 in our DFT code relaxed, mostly from a learned potential's proposal. Each element's binding energies are tied to one measured line, so the functionals' agreement on their size shows little, and it's their changes between members that test them. The runs have a frozen core, and on our test molecules r²SCAN's 2p shifts of Al, Si, P and S were on average 6 to 7% larger than all-electron PySCF's, by up to 0.6 eV, and some metals' were off by as large a share or more. A small shift whose initial- and final-state parts nearly cancel can be off by a larger one. A member with unlike atoms of an element gives the sort that its note names. Unless the quantity names an element, that atom can be of another element from one member to the next, as the one that binds comes first. Outside metals each face has its own zero, its vacuum level, so a change of binding energy between faces includes that of their potentials, and spectra wouldn't show it as it stands. Members can differ in their site and coverage, and their own records have the known errors."], "members": [{"member": "SiMe2Cl2", "note": "1s of C in C2H6ClSi, bonded to 3 H and Si; the mean of 1 at 288.58 and 1 at 289.54 in r²SCAN; its sort is unchecked against measurements", "r²SCAN": 289.06, "HSE06": 289.07, "PBEsol": 289.11}, {"member": "SiMeCl3", "note": "1s of C in CH3Cl2Si, bonded to 3 H and Si; its sort is unchecked against measurements", "r²SCAN": 289.01, "HSE06": 289.03, "PBEsol": 289.08}], "agreement": {"margin": 0.1, "all methods": {"on_each_member's_sign": {"agree": 2, "disagree": 0}, "on_each_pair's_order": {"agree": 0, "disagree": 0, "too_close_to_tell": 1}}, "HSE06 against r²SCAN": {"on_each_member's_sign": {"agree": 2, "disagree": 0}, "on_each_pair's_order": {"agree": 0, "disagree": 0, "too_close_to_tell": 1}, "mean_difference": 0.015, "mean_absolute_difference_as_percent_of_the_mean_size": 0.0, "mean_absolute_difference_in_changes_between_members_as_percent_of_their_mean_size": null}, "PBEsol against r²SCAN": {"on_each_member's_sign": {"agree": 2, "disagree": 0}, "on_each_pair's_order": {"agree": 0, "disagree": 0, "too_close_to_tell": 1}, "mean_difference": 0.06, "mean_absolute_difference_as_percent_of_the_mean_size": 0.0, "mean_absolute_difference_in_changes_between_members_as_percent_of_their_mean_size": null}}}, {"quantity": "shift from the substrate's own line, of a surface atom that the species has changed, in eV", "methods_and_checks": ["Plane-wave PAW DFT in VASP 6.6.1, as the difference of total energies with and without a core hole, corrected on a surface for the hole's periodic images. Each functional takes the same structure, which r²SCAN+rVV10 in our DFT code relaxed, mostly from a learned potential's proposal. Each element's binding energies are tied to one measured line, so the functionals' agreement on their size shows little, and it's their changes between members that test them. The runs have a frozen core, and on our test molecules r²SCAN's 2p shifts of Al, Si, P and S were on average 6 to 7% larger than all-electron PySCF's, by up to 0.6 eV, and some metals' were off by as large a share or more. A small shift whose initial- and final-state parts nearly cancel can be off by a larger one. A member with unlike atoms of an element gives the sort that its note names. Unless the quantity names an element, that atom can be of another element from one member to the next, as the one that binds comes first. Outside metals each face has its own zero, its vacuum level, so a change of binding energy between faces includes that of their potentials, and spectra wouldn't show it as it stands. Members can differ in their site and coverage, and their own records have the known errors."], "members": [{"member": "SiMe2Cl2", "note": "1s of surface O bonded to 2 Al, and to Si of the species; its sort is unchecked against measurements", "r²SCAN": 1.65, "HSE06": 1.66, "PBEsol": 1.57}, {"member": "SiMeCl3", "note": "1s of surface O bonded to 2 Al, and to Si of the species; its sort is unchecked against measurements", "r²SCAN": 1.99, "HSE06": 2.01, "PBEsol": 1.9}, {"member": "SiCl4", "note": "1s of surface O bonded to 2 Al, and to Si of the species; its sort is unchecked against measurements", "r²SCAN": 2.16, "HSE06": 2.17, "PBEsol": 2.05}], "agreement": {"margin": 0.1, "all methods": {"on_each_member's_sign": {"agree": 3, "disagree": 0}, "on_each_pair's_order": {"agree": 3, "disagree": 0}}, "HSE06 against r²SCAN": {"on_each_member's_sign": {"agree": 3, "disagree": 0}, "on_each_pair's_order": {"agree": 3, "disagree": 0}, "mean_difference": 0.0133, "mean_absolute_difference_as_percent_of_the_mean_size": 0.7, "mean_absolute_difference_in_changes_between_members_as_percent_of_their_mean_size": 2.0}, "PBEsol against r²SCAN": {"on_each_member's_sign": {"agree": 3, "disagree": 0}, "on_each_pair's_order": {"agree": 3, "disagree": 0}, "mean_difference": -0.0933, "mean_absolute_difference_as_percent_of_the_mean_size": 4.8, "mean_absolute_difference_in_changes_between_members_as_percent_of_their_mean_size": 5.9}}}]}